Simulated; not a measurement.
{"formula": "RbAuNpS3", "space_group": "Cmcm", "property": "refractive index and optical absorption", "method": {"name": "r²SCAN+rVV10 by independent particles, moved to HSE06's gap, without excitons, local fields, phonons or spin–orbit coupling", "program": "dft", "known_error": "We have no test on magnets, and in our tests on 54 other crystals with direct gaps over 1.2 eV, it missed the refractive index measured below the gap by 3% on average."}, "notes": ["Spin–orbit coupling, which is left out, splits a partly filled f shell, and may change the gap and this spectrum markedly.", "The onsets share the error of HSE06's gap. We have no test on such magnets, and in our tests on four magnetic dioxides of actinides HSE06 missed the measured gap by 0.3 eV on average.", "Coordinates of k are in the reciprocal axes of the conventional cell.", "The remaining notes are on the crystal's structure and ground state.", "A partly filled 5f shell has several states in r²SCAN, and a calculation can end in one that is up to 0.1 eV per atom above the lowest, with another gap and another ranking of the magnetic orders.", "The ground state's moments on neptunium are the spins alone, without the orbital moments that spin–orbit coupling brings. The real moments on neptunium, and their order, may be quite different, or they may vanish.", "r²SCAN puts the filled 5f levels of neptunium too high and the empty ones too low, so the real gap may be much wider than r²SCAN's.", "r²SCAN+rVV10 can choose the wrong magnetic order, or give one to a crystal that really has none."], "caution": "Some of these results are doubtful; see the notes after them.", "values": {"refractive_index_at_long_wavelengths": 2.51, "electronic_permittivity": 6.28, "refractive_index_at_589_nm": 2.95, "refractive_index_at_589_nm_by_polarisation": {"along a": 3.07, "along b": 2.4, "along c": 3.32}, "birefringence_at_long_wavelengths": 0.421, "birefringence_at_589_nm": 0.918, "abbe_number": null, "onset_of_direct_absorption_at_1_per_μm_eV": 2.03, "onset_above_band_gap_eV": 0.1, "onset_of_direct_absorption_at_10_per_μm_eV": 2.27, "direct_absorption_at_589_nm_per_μm": 2.4, "efficiency_of_an_ideal_solar_cell_0.5_μm_thick_by_direct_absorption_percent": 20.9}, "structure": {"cell": {"a": 4.066, "b": 14.463, "c": 10.337}, "sites": [["Rb", "4c", 0, 0.2594, 0.25], ["Au", "4c", 0, 0.5538, 0.25], ["Np", "4a", 0, 0, 0], ["S", "4c", 0, 0.941, 0.25], ["S", "8f", 0, 0.3759, 0.5387]], "relaxed_in": "r²SCAN+rVV10", "starting_structure": "a guess, made by putting other elements into another crystal's structure, and relaxing or resizing it with learned potentials"}, "ground_state": {"method": "r²SCAN+rVV10", "program": "dft", "energy_above_hull_meV_per_atom": 0, "magnetic_order": "ferromagnetic", "kind_of_order_is_decided_in_this_method": false}, "notes_on_the_results": {"notes": ["Every transition is moved up by 1.05 eV, which makes the least direct gap 1.97 eV, as in HSE06. The band gap in HSE06 is 1.93 eV, and without phonons nothing is absorbed between the two.", "The transition across r²SCAN+rVV10's least direct gap, at the zone-boundary point k = (0, 1, 0), is forbidden or nearly so: its Kane energy 2|p|²/m is under 0.01 eV. The first transition at that point whose mean Kane energy is 1 eV or more lies 1.42 eV higher.", "Some polarisation reaches 1 per μm at 2.01 eV, and at 2.26 eV all of them do, a spread of 0.25 eV. By axis, it is first reached at 2.01 eV along a, 2.26 eV along b and 2.08 eV along c.", "Up to 9 eV, the mean ε₂, smoothed by 0.1 eV, has peaks of 3.6 at 2.5 eV, 6.5 at 5.6 eV and 6.3 at 8.3 eV.", "Light of 589 nm lies above the direct gap, so the index there is the real part of a complex one, which we haven't tested and which can change fast with the wavelength. The mean index doesn't rise from 656 nm to 486, where it is 2.78 and 2.62, so it has no Abbe number.", "Sunlight (AM1.5G) offers 16.3 mA/cm² above the band gap of 1.93 eV, of which a film 500 nm thick on a mirror, with no reflection at its front, absorbs 14.0. With only the radiative loss of a perfect absorber with that gap, a film's efficiency would be 20.9%. That is as uncertain as the absorption near the edge.", "The shift exceeds the gap that it corrects, so the strength of the absorption near the edge is uncertain. Where that absorption is strong, the index is uncertain too, even at long wavelengths. In a magnet one shift for all transitions is crude, and those within an ion's own shell, which colour many such crystals, are missing. With Np, spin–orbit coupling could lower the edge by anything from almost nothing to about 1.2 eV, and no value from this spectrum is corrected for that. If p, d or f levels of Au and Np form a band edge, spin–orbit coupling mixes them, which can brighten a weak or forbidden transition, though not one that parity forbids, and can shrink the spread between polarisations. r²SCAN+rVV10 misplaces the f levels of Np, so the transitions from or to them are unreliable.", "The remaining notes are on the crystal's structure and ground state.", "The magnetic order is undecided, since the states that were compared may fill their orbitals differently.", "An earlier run with moments ended about 38 meV per atom below the ground state that is given, in a state of the electrons that the final runs didn't find again. So the crystal's energy is probably too high by about that, and the differences between its magnetic orders are in doubt."]}, "run_times": {"this_property": ["HSE06 single point with band energies, with its SCF unconverged, 2 runs (12 atoms, 24 k-points, bands at 5 k-points, spin-polarised): 84 s to 1.8 min each on 16 vCPUs.", "PBEsol+U single point, 2 runs (12 atoms, 10 k-points, spin-polarised): 14 to 37 s each on 4 vCPUs (Intel Xeon).", "PBEsol+U search for the lowest filling of the orbitals (12 atoms, 10 k-points, spin-polarised, light settings): 79 s on 4 vCPUs (Intel Xeon).", "HSE06 single point with band energies (12 atoms, 24 k-points, bands at 5 k-points, spin-polarised): 3.5 min on 16 vCPUs (AMD EPYC).", "r²SCAN+rVV10 single point with independent-particle optics, 2 runs (12 atoms, 144 k-points, spin-polarised): 4.0 min (1 k-point for the optics, 43 empty bands) and 5.1 min (80 empty bands, k·p interpolation between the k-points) on 16 vCPUs (AMD EPYC).", "Together these used 4.4 vCPU-hours."]}}